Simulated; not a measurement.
{"formula": "Ba3Ga2HfO8", "space_group": "P-3m1", "property": "Seebeck coefficient against doping and temperature", "of": {"carriers": "holes"}, "method": {"name": "Boltzmann equation at a constant relaxation time, on r²SCAN's bands with spin–orbit coupling", "program": "The DFT code and BoltzTraP2 26.3.1", "known_error": "In our only tests with gaps over 1 eV in r²SCAN, on three oxides and TiCoSb, whose gaps reach 2.2 eV, it fell short of all 14 measured coefficients, typically by a third."}, "notes": ["BoltzTraP2 interpolated the bands from 52 k-points that symmetry leaves distinct, and misses further points near the edges by about 1 meV.", "Each mass is that of one parabolic band with as many holes and the same conductivity or Seebeck coefficient.", "The values without an axis are for grains of all orientations side by side.", "While one sign of carrier conducts, the coefficient depends on how the relaxation time changes with energy, and not on its length. The second set of values has scattering in proportion to the density of states, which in doped crystals missed measurements by more, nearly always falling short, and sometimes had the wrong sign.", "Doping only moves the Fermi level in the static crystal's bands, which is crude at 10²¹ per cm³. Phonon drag and polarons are left out, and whether the crystal can be so doped or so heated isn't calculated.", "The remaining notes are on the crystal's structure and ground state.", "The gap in r²SCAN is typically 20 to 30% too narrow, by our tests."], "caution": "Some of these results are doubtful; see the notes after them.", "structure": {"cell": {"a": 5.815, "c": 7.457}, "sites": [["Ba", "1a", 0, 0, 0], ["Ba", "2d", "1/3", "2/3", 0.3344], ["Ga", "2d", "1/3", "2/3", 0.7756], ["Hf", "1b", 0, 0, 0.5], ["O", "2d", "1/3", "2/3", 0.0127], ["O", "6i", 0.1654, 0.8346, 0.667]], "relaxed_in": "r²SCAN", "starting_structure": "a calculated one from the Alexandria database"}, "values": {"net_doping_per_cm3": [1e+18, 1e+19, 1e+20, 1e+21], "seebeck_coefficient_microvolt_per_K": {"300 K": [724, 526, 329, 143], "600 K": [792, 593, 395, 198], "900 K": [826, 628, 430, 232]}, "seebeck_coefficient_with_scattering_by_density_of_states_microvolt_per_K": {"300 K": [651, 453, 258, 89], "600 K": [781, 583, 387, 205], "900 K": [840, 642, 444, 252]}, "seebeck_coefficient_by_axis_microvolt_per_K": {"a": {"300 K": [725, 527, 330, 145], "600 K": [795, 597, 399, 202], "900 K": [830, 632, 434, 236]}, "c": {"300 K": [719, 521, 324, 134], "600 K": [771, 573, 374, 173], "900 K": [803, 605, 406, 207]}}, "conductivity_over_relaxation_time_1e18_per_ohm_m_s": {"300 K": [0.0055, 0.054, 0.53, 4.3], "600 K": [0.0029, 0.029, 0.29, 2.6], "900 K": [0.0021, 0.021, 0.21, 2.0]}, "conductivity_over_relaxation_time_by_axis_1e18_per_ohm_m_s": {"a": {"300 K": [0.0068, 0.068, 0.66, 5.3], "600 K": [0.0037, 0.037, 0.37, 3.3], "900 K": [0.0028, 0.028, 0.27, 2.6]}, "c": {"300 K": [0.0028, 0.028, 0.27, 2.2], "600 K": [0.0014, 0.014, 0.13, 1.2], "900 K": [0.00089, 0.0089, 0.088, 0.79]}}, "fermi_level_below_the_valence_band_top_eV": {"300 K": [-0.16, -0.1, -0.04, 0.03], "600 K": [-0.39, -0.27, -0.15, -0.02], "900 K": [-0.62, -0.44, -0.27, -0.08]}, "conductivity_mass_in_electron_masses": {"300 K": [5.2, 5.2, 5.3, 6.6], "600 K": [9.7, 9.7, 9.8, 11], "900 K": [13, 13, 13, 14]}, "seebeck_mass_in_electron_masses": {"300 K": [6.0, 6.0, 6.0, 5.7], "600 K": [5.0, 5.0, 5.0, 4.7], "900 K": [4.4, 4.4, 4.4, 4.2]}, "highest_power_factor_over_relaxation_time_1e10_W_per_m_K2_s": {"300 K": 9.4, "600 K": 10, "900 K": 11}, "doping_at_that_power_factor_per_cm3": {"300 K": 6e+20, "600 K": 1e+21, "900 K": 1e+21}, "seebeck_coefficient_at_that_power_factor_microvolt_per_K": {"300 K": 185, "600 K": 198, "900 K": 232}, "gap_of_these_bands_eV": 4.52}, "ground_state": {"method": "r²SCAN", "program": "dft", "energy_above_hull_meV_per_atom": 47, "magnetic_order": "none"}, "notes_on_the_results": {"notes": ["The holes are so heavy that they may hop rather than move in bands, which the calculation assumes.", "The bands have a gap of 4.52 eV, against a gap of 4.52 eV without spin–orbit coupling.", "Within 0.3 eV of their top, the valence bands have maxima at K (2 valleys), at Γ (one valley, 0.01 eV lower), at Γ (one valley, 0.07 eV lower) and at M (3 valleys, 0.27 eV lower). Valleys with a barrier of under 15 meV between them count as one.", "The highest power factor is sought among the dopings of 10¹⁷ to 10²¹ per cm³ that give the coefficient the carriers' own sign, and leave the Fermi level within 0.5 eV of the gap. At 600 and 900 K it is still rising at one of those limits."]}, "run_times": {"this_property": ["r²SCAN+SOC single point with band energies, 3 runs (14 atoms, 48 k-points): from 11 s (bands at 6 k-points) to 22 s (bands at 47 k-points) on 16 vCPUs (Intel Xeon), summing to 54 s.", "BoltzTraP2, band interpolation and Boltzmann transport (14 atoms, 16 bands, 52 irreducible k-points): 5 s on 4 vCPUs (Intel Xeon).", "BoltzTraP2, band interpolation and search for valleys (14 atoms, 16 bands, 52 irreducible k-points): 2 s on 4 vCPUs (Intel Xeon).", "Together these used 15 vCPU-minutes."]}}